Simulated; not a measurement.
{"property": "adsorption energy", "adsorbate": "AcOH", "adsorbate_name": "acetic acid", "adsorbate_formula": "C2H4O2", "surface": "bare ZrN(100)", "series": ["Adsorption of AcOH on the bare (100) faces of cubic nitrides and carbides, changing the compound"], "definition": "The energy of the slab with one adsorbate, less those of the relaxed clean slab and the free adsorbate, so that a negative one means binding. It has no zero-point, thermal or spin–orbit term.", "method": "Plane-wave PAW DFT, with a dipole correction and Gaussian smearing of 0.2 eV, extrapolated to none. r²SCAN+rVV10 relaxed the slabs at a cutoff of 570 eV with a shifted 2×2 mesh, and their energies are single points with a Γ-centred 3×3 mesh. rev-vdW-DF2 and vdW-DF2 each relaxed the lowest structure and its references again, with no search of its own (so a looser form may be lower in it) and with the slab scaled to its own lattice, at 510 eV (570 for vdW-DF2). The free adsorbate is in a box, at Γ with 0.01 eV of smearing. The DFT code's cutoffs are the middle of a smooth edge, and its single points have its search for lower electronic states. The slab's runs have no spin.", "slab": "The slab was cut from the bulk crystal, with 4 atomic layers. The lowest 2 are held at the bulk's places. Its cell has 52 Zr and 52 N, and one adsorbate on one side, which is 0.73 per nm².", "search": "The learned potential PET-MAD with D3 and another learned potential proposed poses from 240 starts and 48 further moves. DFT took a few steps in 12 trials, and went on to relax 5. The search was for the whole molecule, and didn't look for its reactions, whose products may lie much lower. Starts were put in contact, so a barrier may lie between the gas and a structure here.", "known_errors": "Against 5 measured energies of small molecules on RuO₂, IrO₂ and TiN, r²SCAN+rVV10 failed our check. It missed them by 0.47 eV on average (41% of their mean), mostly binding too strongly. The other methods' errors in the energies were 31% in rev-vdW-DF2, 17% in vdW-DF2 and 36% in RPBE. Against the RPA on its own structures, on Cu, Ru, Mo and TiN, r²SCAN+rVV10 bound molecules more strongly by 0.42 eV on average (44%, in 38 cases), and atoms and radicals by 0.45 eV (12%, in 17). rev-vdW-DF2 did so by 21% and 13%. In 70 random cases, two searches that were at least as thorough as this one differed by over 0.05 eV in five (by up to 1.2 eV, or about 50%), and in a sixth only one of them found a minimum with the molecule whole. So a lower structure is missed in a few per cent or more. In 25 cases, 1.3 to 2 times the area moved the energy by 0.02 eV on average (1%), and 0.19 at most. On ten metallic faces two more held layers moved CO's and O's energies by 0.06 eV on average (2%), and by 0.13 at most.", "adsorption_energy_eV": {"r²SCAN+rVV10": -1.76, "rev-vdW-DF2": -1.35, "vdW-DF2": null}, "why_null": {"vdW-DF2": "It didn't keep this form in that functional. It is split into C2H3O (bonded to the surface's Zr) and OH (bonded to the surface's Zr). Within the adsorbate 1 C–O bond opened."}, "agreement": "The 2 functionals agree on the sign. They span 0.41 eV, or 23% of r²SCAN+rVV10's value.", "lower_product_from_another_start": {"about": "So in r²SCAN+rVV10 the whole adsorbate is at best metastable. The barrier to this wasn't calculated and may be high, and other products may lie lower.", "binding": "It is split into C2H3O2 (bonded to the surface's Zr) and H (bonded to the surface's Zr). Within the adsorbate 1 O–H bond opened.", "energy_from_the_same_zero_eV": {"r²SCAN+rVV10": -3.53, "rev-vdW-DF2": -3.0, "vdW-DF2": -3.5}}, "log10_of_the_desorption_rate_per_s": {"about": "Only an estimate, which takes the binding energy for the barrier. Its prefactor of 1e16 per second is assumed, and could be off by two or three powers of ten. Each 0.1 eV of error in the energy is about another, and r²SCAN+rVV10 mostly binds too strongly, so the true rate is probably higher, and may lie outside the range. A reaction may come first.", "150 °C": {"r²SCAN+rVV10": -5, "range_over_the_functionals": [-5, 0]}, "300 °C": {"r²SCAN+rVV10": 1, "range_over_the_functionals": [1, 4]}}, "in_r²SCAN+rVV10": {"geometry": {"about": "A bond here is a distance within 0.4 Å of the sum of two covalent radii, or 0.3 Å with H.", "binding": "2 of its O are each bonded to 1 Zr of the surface; 1 of its C is bonded to 1 Zr of the surface.", "bonds_to_the_surface": {"adsorbate O (which had bonds to 1 C) to surface Zr (which had 5 N among its neighbours)": {"ang": [2.07], "bond_index_ICOBI": [0.75]}, "adsorbate C (which had bonds to 1 C and 2 O) to surface Zr (which had 5 N among its neighbours)": {"ang": [2.41], "bond_index_ICOBI": [0.56]}, "adsorbate O (which had bonds to 1 C and 1 H) to surface Zr (which had 5 N among its neighbours)": {"ang": [2.4], "bond_index_ICOBI": [0.3]}}, "height_of_its_lowest_O_over_the_outermost_N_and_Zr_ang": 2.05, "its_most_changed_bonds_free_and_adsorbed_ang": {"C–O": [[1.356, 1.564], [1.203, 1.395]], "C–H": [[1.085, 1.102], [1.09, 1.092], [1.091, 1.092]], "C–C": [[1.496, 1.512]]}, "largest_move_in_the_slab_but_for_H_ang": {"Zr": 0.3}, "shortest_distance_to_its_periodic_images_ang": 9.13}, "parts_of_the_energy_eV": {"straining_the_slab": 1.06, "straining_the_adsorbate": 3.99, "joining_the_two_in_those_shapes": -6.81}, "rVV10's_term_within_the_whole_eV": -0.29, "bader_charges_e": {"net_on_the_adsorbate's_atoms": -1.32, "at_its_closest_bonds_before_and_after": {"adsorbate O (which had bonds to 1 C)": [-1.23, -1.23], "adsorbate C (which had bonds to 1 C and 2 O)": [1.64, 0.54], "adsorbate O (which had bonds to 1 C and 1 H)": [-1.15, -1.14], "surface Zr (which had 5 N among its neighbours)": [1.99, 2.28]}}, "dipole_of_the_free_adsorbate_debye": 1.77, "work_function_clean_and_covered_eV": [2.29, 2.61], "d_band_centre_of_the_clean_site_from_the_fermi_level_eV": {"Zr": 1.4}, "structure": {"about": "In Å, from the slab's nearest atom, with z along the outward normal.", "cell_ang": [[11.67, 0.0, 0.0], [0.0, 11.67, 0.0], [0.0, 0.0, 28.0]], "adsorbate": ["C -2.15 1.60 3.28", "C -1.48 1.76 1.93", "O -0.42 0.85 1.84", "O -0.91 3.21 1.97", "H -2.93 2.34 3.42", "H -1.42 1.68 4.10", "H -2.60 0.60 3.34", "H -0.32 3.29 2.73"], "nearest_atoms_of_the_slab": ["Zr 0.00 0.00 0.00", "Zr -0.87 4.36 -0.15", "Zr -2.70 1.72 -0.14", "N -0.38 2.19 -0.43", "N -2.24 -0.54 -0.21", "N -3.13 3.96 -0.18", "N 2.25 0.38 -0.16", "N 1.36 4.85 -0.13", "Zr 1.83 2.63 -0.30", "N 0.46 -2.30 -0.15"]}}, "as_the_other_functionals_relaxed_it": {"rev-vdW-DF2": {"lattice_longer_by_percent": 0.0, "bond_from_its_O_to_Zr_ang": 2.08}}, "orbital_levels_from_the_vacuum_eV": {"about": "An empty level within 1.2 eV of the vacuum is left out.", "r²SCAN+rVV10": {"free_adsorbate": {"highest_filled": -6.82}}}, "runs_below": "They are those on the slab with its adsorbate, and any that ran out of memory. The references' had like inputs, and are left out with their warnings. The first steps were stopped after six on purpose, which the DFT code can call a failure.", "run_times": ["relaxations with a learned potential, and not DFT (112 atoms): 29 s on one shared H100.", "search for poses with the learned potential PET-MAD-S 1.6.0 and D3 (112 atoms): 927 s on 16 vCPUs (Intel Xeon).", "r²SCAN+rVV10 first steps from several poses in the DFT code, 4 runs (112 atoms): 575 to 3,269 s each on 8 vCPUs (AMD EPYC, Intel Xeon).", "r²SCAN+rVV10 relaxation, 5 runs (112 atoms): 241 to 2,373 s each on 8 vCPUs (AMD EPYC, Intel Xeon).", "r²SCAN+rVV10 single point, 2 runs (112 atoms): 357 to 1,131 s each on 16 vCPUs (Intel Xeon).", "rev-vdW-DF2 relaxation, 2 runs (112 atoms): 221 to 369 s each on 8 vCPUs (Intel Xeon).", "rev-vdW-DF2 single point, 2 runs (112 atoms): 88 to 93 s each on 16 vCPUs (AMD EPYC).", "vdW-DF2 relaxation, 2 runs (112 atoms): 461 to 870 s each on 8 vCPUs (Intel Xeon).", "vdW-DF2 single point, 2 runs (112 atoms): 214 to 303 s each on 16 vCPUs (Intel Xeon)."]}